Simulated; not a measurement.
{"formula": "NiSO4", "space_group": "Cmcm", "property": "relaxed structure and ground state", "method": {"name": "LAK", "program": "VASP 6.6.1", "in_general": "The crystal is relaxed with density functional theory in VASP, a plane-wave PAW code, using LAK, a meta-GGA functional, with spin. DFT starts from a learned potential's guess (PET-MAD or PET-OMat) where that lies near the starting structure, and from the starting structure too where the guess goes far. A few collinear magnetic orders are tried wherever a moment survives, and the relaxation keeps the starting symmetry unless such an order lowers it. All this is at 0 K, for perfectly ordered crystals, without zero-point energy, spin–orbit coupling, a Hubbard U or long-range dispersion forces. VASP gives the energies, forces and stresses, and our own optimiser moves the atoms and the cell, with the stress corrected for the finite cutoff."}, "structure": {"cell": {"a": 5.181, "b": 7.889, "c": 6.395}, "sites": [["Ni", "4a", 0, 0, 0], ["S", "4c", 0, 0.3518, 0.25], ["O", "8f", 0, 0.2521, 0.0585], ["O", "8g", 0.2348, 0.4646, 0.25]], "relaxed_in": "LAK", "starting_structure": "a measured one from the Crystallography Open Database", "before_relaxation": {"space_group": "Cmcm", "cell": {"a": 5.155, "b": 7.842, "c": 6.338}, "sites": [["Ni", "4a", 0, 0, 0], ["S", "4c", 0, 0.36, 0.25], ["O", "8f", 0, 0.25, 0.05], ["O", "8g", 0.25, 0.48, 0.25]]}}, "values": {"volume_Å3_per_atom": 10.89, "density_g_per_cm3": 3.93, "formation_energy_eV_per_atom": -1.543, "band_gap_eV": 3.05, "least_direct_gap_eV": 3.22, "magnetic_order": "antiferromagnetic", "net_spin_moment_μB_per_formula_unit": 0.0, "largest_atomic_spin_moment_μB": 1.72}, "measured": ["Measured at an unlisted temperature: a = 5.155 Å, b = 7.842 Å and c = 6.338 Å (Dimaras, Acta Crystallographica 10, 313, 1957; COD 2310561). The relaxed volume is 2.0% larger. In the measured cell, the relaxed fractional coordinates put every atom within 0.15 Å of its measured place. One S atom's 4 nearest O in the measured crystal lie at a mean of 1.56 Å, and in the relaxed one the same atoms lie at a mean of 1.48 Å. Either the calculation or the measurement may be at fault, since published coordinates are often much less sure than the cell."], "notes_on_the_results": {"notes": ["Relaxed NiSO₄: space group Cmcm, 12 atoms in the primitive cell, 10.89 Å³ per atom, 3.93 g/cm³", "Neighbours: Ni has 6 O (2 at 2.02 and 4 at 2.13 Å) [NiO₆ octahedron, angles 80 to 100°]. S has 4 O (2 at 1.46 and 2 at 1.51 Å). O1 has 1 S at 1.46 Å and 1 Ni at 2.02 Å (S–O–Ni 133°). O2 has 1 S at 1.51 Å and 2 Ni at 2.13 Å. The shortest Ni–Ni distance is 3.20 Å.", "DFT ends in this structure both from the starting structure and from a learned potential's guess.", "Formation energy: −1.543 eV per atom, from ferromagnetic fcc Ni (space group Fm-3m), orthorhombic S₈ (space group Fddd) and O₂ molecules.", "Magnetism: antiferromagnetic, with no net moment. Spins are parallel out to 3.20 Å, and opposed in all of the Ni–Ni pairs at 4.72 Å and in none at 5.18 Å. The spins form alternating (010) layers, 3.9 Å apart. The moments within atomic spheres, whose radii are about 0.4 of each atom's shortest bond and so grow with it, are Ni ±1.72, O2 ±0.05 μB.", "This is the lowest state found from ten collinear starts. On the structure relaxed from parallel spins, rougher runs with fewer k-points give the states these energies in meV per Ni, by the share of Ni–Ni pairs that are opposed: this order (none at 3.20 Å and all at 4.72 Å), −21; none at 3.20 Å and half at 4.72 Å, −13.4; all at 3.20 Å and half at 4.72 Å, −12.0; half at 3.20 Å and all at 4.72 Å, −10.4; parallel, 0. With the full k-points, and relaxed only where that promised a gain, this state lies 10.5 meV per Ni below parallel spins. Relaxing this order promised next to no gain, so its structure is the one to which the parallel start relaxed. The list leaves out further states, from −9.9 up.", "Band gap (LAK): 3.05 eV, indirect. The least direct gap is 3.22 eV. That is in the zone of the magnetic cell, which is twice as large as the crystal's primitive cell and folds its bands."]}, "run_times": {"this_calculation": ["VASP, LAK single point, 16 runs: from 85 s (12 atoms, 45 k-points, light settings) to 10 min (24 atoms, 32 k-points, spin-polarised, light settings) on 4 vCPUs (AMD EPYC), summing to 91 min.", "VASP, LAK single point, 2 runs (24 atoms, 72 k-points, spin-polarised): 10 to 24 min each on 16 vCPUs (AMD EPYC).", "The learned potential PET-OMat, finite-difference Hessian to precondition DFT's relaxation, 2 runs (12 atoms): 9 to 10 s each on 4 vCPUs (AMD EPYC).", "VASP, LAK relaxation, 2 runs (12 atoms, spin-polarised): 5.5 min (48 k-points, 4 steps) and 11 min (36 k-points, 7 steps) on 16 vCPUs.", "VASP, LAK single point with band energies (24 atoms, 72 k-points, bands at 111 k-points, spin-polarised): 43 min on 16 vCPUs (AMD EPYC).", "Together these used 31 vCPU-hours."]}}